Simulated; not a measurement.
{"title": "On NiCl₂(10-14), one Ni atom takes 1 OiPr in exchange for the surface's halide", "sort": "ligand exchange", "process": "A model of a step in thermal atomic layer etching. Materials and reagents are varied systematically, so this pair needn't be a known or workable etch.", "surface": "NiCl₂(10-14). The reacting atom is one of the top Ni atoms, chosen for its low coordination. It starts with 5 Cl as neighbours, of which no Cl is terminal.", "notation": "Each energy is that of its equation's right side less the left, so it's negative where energy is released. What isn't in square brackets is a gas. OiPr is isopropoxide.", "series": [{"series": "On chlorides, heavier halides and chlorinated surfaces, a metal atom takes 1 OiPr in exchange for the surface's halide", "what_changes": "the surface", "here": "NiCl₂(10-14)"}, {"series": "On the (10-14) face of a dichloride of the CdCl₂ type, a metal atom takes 1 OiPr in exchange for the surface's halide", "what_changes": "the compound", "here": "NiCl₂"}, {"series": "On NiCl₂(10-14), one Ni atom takes 1 of an anionic ligand in exchange for the surface's halide", "what_changes": "the ligand", "here": "OiPr"}, {"series": "On NiCl₂(10-14), one Ni atom takes one OiPr after another", "what_changes": "their number", "here": 1}], "method": {"slab": "The slab was cut from the crystal, at r²SCAN+rVV10's lattice, as a stoichiometric and nonpolar one whose ending the learned potential PET-MAD chose. Both its sides were relaxed in r²SCAN+rVV10 before its lowest atoms were held. Its ions start in high spin, all parallel. The searches for lower electronic states keep that order, and no Hubbard U is used. For this record DFT relaxed all but the 18 held atoms of the slab's 72 (Ni₂₄Cl₄₈), in a periodic cell of 12.48 by 12.48 Å at 112° (1.44 nm²) that is 27.5 Å high.", "dft": "Plane-wave PAW DFT in our DFT code, with a cutoff of 570 eV (around which the plane waves fade out), the Γ point alone, Gaussian smearing of 0.02 eV and a dipole correction. Each gas is one molecule in a box, at the same cutoff. Structures were converged on r²SCAN+rVV10's own forces, to 0.03 eV/Å unless a doubt says otherwise, by our optimiser, in which a learned potential only chooses the next point. Each energy is then a single point with a search for lower electronic states, magnetic ones included. The values in HSE06-D3(BJ), rev-vdW-DF2, RPBE and ωB97M-V are such single points on r²SCAN+rVV10's structures, and not those methods' own minima or saddles. RPBE has no dispersion term, so can put a state that dispersion binds, as it does a large adsorbed molecule, far too high.", "search": "Each changed surface was searched with the potential PET-MAD-S 1.6, learned from r²SCAN without spin, with D3(BJ) added, in 144 to 480 relaxations from random starts, short hot dynamics, ligands placed anew and hops of anions. That potential was shown Mg in place of Ni, and Zn for the reacting atom. The lowest forms were then annealed and ranked again by a second learned potential, for further starts. Only forms in which every ligand is whole and bonded to the reacting atom, and no other metal atom has moved by over 1.6 Å, were counted. Those counts include a deeper search, from new starts and with more moves of anions, for the surface without its Ni atom and 2 Cl. The vacancy was also searched without the limit on moves, which gained 0.1 eV at most. Molecules' shapes and spins were searched with the learned potential OrbMol-v2. DFT relaxed the lowest one or few of each, and its own lowest is given. A lower form may exist.", "crystal": "The bulk crystal is NiCl₂ in the space group R-3m, relaxed in r²SCAN+rVV10, with a 7×7×7 mesh of k-points. It starts as a ferromagnet, and its largest moment in μB ends at 1.7 in HSE06-D3(BJ), 1.5 in RPBE, 1.4 in rev-vdW-DF2, 1.6 in r²SCAN+rVV10 and 1.7 in ωB97M-V."}, "known_errors": ["This sort missed our check against the temperatures at which chlorosilanes and TiCl₄ begin to etch fluoride powders, which tests only an order. Over 17 cases, the energy of an atom's whole removal from one flat face in r²SCAN+rVV10 put 28 of 38 like pairs (74%) in the measured order, where the mark was 75% and chance gives 50%. Those cases rest on seven slabs, and no other ligand or sort of surface was tested.", "A search with twice the effort and another seed led DFT to a form of one of the changed surfaces over 0.1 eV lower in 11 of 46 repeated cases (by up to 1.33 eV). Those repeats were made without any deeper search. On halides, slabs with 1.5 to 2.1 times the atoms changed 12 cases' energies by 0.076 eV on average (2.1% of their mean size), and by at most 0.22. VASP, on the same structures and where it found the same total moments, changed 26 cases' energies by 0.035 eV on average (1.3% of their mean size), and by at most 0.18. A finer k-mesh changed 24 cases' energies by 0.007 eV on average (0.2% of their mean size), and by at most 0.08.", "With two or more ligands on the atom, one search alone can miss a far lower form. ", "Molecules and crystals passed our check of the changes between like cases, against measured or tabulated enthalpies, which include the vibrations that these energies lack. r²SCAN+rVV10's mean errors, with their shares of the enthalpies' mean size, were 0.17 eV (5%) for 19 sublimations of halides, 0.10 eV (9%) for 13 gaseous dimers and adducts, 0.31 eV (33%) for 9 gas reactions that each exchange two to four F for Cl (half of it from InF₃ alone) and 0.33 eV (35%) for 4 reactions that form gaseous acetylacetonates. In the first two groups its values mostly lie above the enthalpies. On r²SCAN+rVV10's structures the four shares were 4, 8, 50 and 52% in HSE06-D3(BJ); 11, 10, 39 and 46% in rev-vdW-DF2; 43, 42, 41 and 53% in RPBE; 4, 5, 35 and 24% in ωB97M-V.", "Energies are electronic ones, extrapolated to no smearing, with no zero-point, thermal or entropy terms and no spin–orbit coupling. They hold for this slab and coverage, and the slab's size wasn't varied for this case.", "These are differences between minima. No barrier was calculated, nor any decomposition of the ligands, and each gas is the one written molecule, though some would condense or form larger ones."], "values": [{"quantity": "energy to take up the last ligand from its acid", "definition": "[the starting surface] + iPrOH → [the surface with 1 OiPr on its Ni atom and 1 Cl fewer] + HCl", "eV": {"r²SCAN+rVV10": 0.48, "HSE06-D3(BJ)": 0.64, "rev-vdW-DF2": 0.59, "RPBE": 1.36, "ωB97M-V": 0.43}, "agreement": "The 4 methods with dispersion agree on the sign, and span 0.21 eV, or 44% of r²SCAN+rVV10's value. RPBE, without dispersion, has the same sign as r²SCAN+rVV10."}, {"quantity": "energy for the atom to leave with its ligands", "definition": "[the surface with 1 OiPr on its Ni atom and 1 Cl fewer] → [the surface without its Ni atom and 2 Cl] + NiCl(OiPr)", "eV": {"r²SCAN+rVV10": 3.51, "HSE06-D3(BJ)": 3.32, "rev-vdW-DF2": 2.56, "RPBE": 0.54, "ωB97M-V": 3.73}, "agreement": "The 4 methods with dispersion agree on the sign, and span 1.17 eV, or 33% of r²SCAN+rVV10's value. RPBE, without dispersion, has the same sign as r²SCAN+rVV10."}, {"quantity": "energy for the atom to leave as its plain halide", "definition": "[the starting surface] → [the surface without its Ni atom and 2 Cl] + NiCl₂", "eV": {"r²SCAN+rVV10": 3.42, "HSE06-D3(BJ)": 3.31, "rev-vdW-DF2": 2.75, "RPBE": 1.39, "ωB97M-V": 3.47}, "agreement": "The 4 methods with dispersion agree on the sign, and span 0.72 eV, or 21% of r²SCAN+rVV10's value. RPBE, without dispersion, has the same sign as r²SCAN+rVV10."}, {"quantity": "energy of the whole removal from this site", "definition": "[the starting surface] + iPrOH → [the surface without its Ni atom and 2 Cl] + NiCl(OiPr) + HCl", "eV": {"r²SCAN+rVV10": 3.99, "HSE06-D3(BJ)": 3.97, "rev-vdW-DF2": 3.15, "RPBE": 1.9, "ωB97M-V": 4.16}, "agreement": "The 4 methods with dispersion agree on the sign, and span 1.01 eV, or 25% of r²SCAN+rVV10's value. RPBE, without dispersion, has the same sign as r²SCAN+rVV10."}, {"quantity": "energy of the whole removal from the bulk crystal", "definition": "[one Ni atom's share of the bulk crystal] + iPrOH → NiCl(OiPr) + HCl", "eV": {"r²SCAN+rVV10": 3.18, "HSE06-D3(BJ)": 3.23, "rev-vdW-DF2": 2.43, "RPBE": 1.4, "ωB97M-V": 3.31}, "agreement": "The 4 methods with dispersion agree on the sign, and span 0.88 eV, or 28% of r²SCAN+rVV10's value. RPBE, without dispersion, has the same sign as r²SCAN+rVV10."}], "notes": ["HSE06-D3(BJ)'s values are less sure, since the program warned of the surface with 1 OiPr on its Ni atom and 1 Cl fewer (dispersion reference change)."], "states": {"about": "All of these are r²SCAN+rVV10's, unless a key names another method. An atom's number is its place in the cell, and a bonded neighbour is any atom within about 1.3 times the sum of the covalent radii. Atoms' moments are Hirshfeld's. A slab's gap and edges are those of the whole thin slab at its k-points, surface states and underside included, so they aren't the material's own. Where a molecule has no bound empty level, its LUMO is a state of its box. The dipole is the whole cell's, and is positive where its positive end is on top. Numbers differ from state to state. Positions are those of the reacting atom, its ligands and their bonded neighbours, or of the atoms around a vacancy, with the vacuum along +z.", "each": [{"state": "the starting surface", "formula": "Ni₂₄Cl₄₈", "bonded_neighbours_Å": {"Ni23": "Cl61 2.30, Cl66 2.30, Cl48 2.32, Cl58 2.41, Cl57 2.41"}, "bonds_that_tie_it_to_the_surface_Å": {"Ni23": [2.3, 2.3, 2.32, 2.41, 2.41]}, "bader_charges_e": {"Ni23": 1.11}, "moments_muB": {"cell": 48.0, "Ni23": 1.62, "sizes on the other Ni": "1.59 to 1.62"}, "gap_eV": {"r²SCAN+rVV10": 1.77, "HSE06-D3(BJ)": 3.66}, "band_edges_from_the_vacuum_eV": {"r²SCAN+rVV10": {"highest_filled": -6.74, "lowest_empty": -4.97}, "HSE06-D3(BJ)": {"highest_filled": -7.54, "lowest_empty": -3.88}}, "dipole_e_Å": 0.0, "positions_Å": "Ni23 9.66 1.98 13.49; Cl48 9.74 2.10 11.17; Cl57 9.17 4.34 13.56; Cl58 12.03 2.41 13.56; Cl61 10.26 -0.20 13.86; Cl66 7.41 1.73 13.87"}, {"state": "the surface with 1 OiPr on its Ni atom and 1 Cl fewer", "formula": "Ni₂₄C₃H₇OCl₄₇", "other_starts_relaxed_by_dft_lie_higher_by_eV": [0.0, 0.19, 0.2, 0.25], "bonded_neighbours_Å": {"Ni23": "O72 2.08, Cl60 2.30, Cl48 2.30, Cl65 2.34, Cl57 2.51"}, "bonds_that_tie_it_to_the_surface_Å": {"Ni23": [2.3, 2.3, 2.34, 2.51]}, "ligands'_bonds_to_metal_atoms_Å": ["OiPr: O72–Ni19 2.13, O72–Ni23 2.08, O72–Ni24 2.08"], "rise_from_its_starting_place_Å": -0.08, "bader_charges_e": {"Ni23": 1.15, "O72": -1.14, "sum over the ligands": -0.56}, "moments_muB": {"cell": 48.0, "Ni23": 1.62, "O72": 0.17, "sizes on the other Ni": "1.59 to 1.63"}, "gap_eV": {"r²SCAN+rVV10": 1.71, "HSE06-D3(BJ)": 3.59}, "band_edges_from_the_vacuum_eV": {"r²SCAN+rVV10": {"highest_filled": -6.34, "lowest_empty": -4.63}, "HSE06-D3(BJ)": {"highest_filled": -7.15, "lowest_empty": -3.56}}, "dipole_e_Å": 0.33, "positions_Å": "Ni19 12.07 2.47 11.28; Ni23 9.73 1.90 13.41; Ni24 12.43 0.08 13.43; Cl48 9.71 2.07 11.11; Cl57 9.19 4.35 13.49; Cl60 10.20 -0.32 13.77; Cl65 7.44 1.74 13.86; O72 11.80 2.07 13.35; C73 12.06 2.91 14.51; C74 13.49 2.80 15.01; C75 11.12 2.52 15.64; H76 11.86 3.94 14.19; H77 14.21 2.96 14.21; H78 13.67 1.83 15.46; H79 13.66 3.57 15.77; H80 11.32 1.50 15.98; H81 10.05 2.58 15.39; H82 11.25 3.20 16.48"}, {"state": "iPrOH", "formula": "C₃H₈O", "bonded_neighbours_Å": {"H1": "O2 0.96"}, "bader_charges_e": {"H1": 0.55, "O2": -1.11}}, {"state": "HCl", "formula": "HCl", "bonded_neighbours_Å": {"H1": "Cl2 1.28"}, "bader_charges_e": {"H1": 0.29, "Cl2": -0.29}}, {"state": "the surface without its Ni atom and 2 Cl", "formula": "Ni₂₃Cl₄₆", "other_starts_relaxed_by_dft_lie_higher_by_eV": [0.0, 1.11], "bonded_neighbours_Å": {"Cl47": "Ni19 2.32, Ni16 2.32", "Cl57": "Ni23 2.20, Ni19 2.41", "Cl56": "Ni22 2.20, Ni16 2.41", "Ni23": "Cl57 2.20, Cl59 2.24, Cl60 2.29, Cl58 2.30", "Ni22": "Cl56 2.20, Cl63 2.24, Cl54 2.29, Cl45 2.29", "Cl59": "Ni23 2.24, Ni17 2.34", "Ni21": "Cl52 2.36, Cl53 2.37, Cl55 2.38, Cl58 2.40, Cl33 2.40, Cl60 2.44", "Ni17": "Cl61 2.29, Cl33 2.32, Cl59 2.34, Cl48 2.39, Cl60 2.41"}, "moments_muB": {"cell": 46.0, "sizes on the other Ni": "1.59 to 1.64"}, "gap_eV": {"r²SCAN+rVV10": 1.41, "HSE06-D3(BJ)": 3.27}, "dipole_e_Å": 0.2, "positions_Å": "Ni17 15.47 -1.84 13.50; Ni21 15.00 0.59 11.11; Ni22 6.77 4.25 13.47; Ni23 12.85 0.17 13.47; Cl47 9.73 2.09 11.12; Cl56 8.97 4.28 13.61; Cl57 12.05 2.21 13.61; Cl59 13.18 -2.00 13.97"}, {"state": "NiCl(OiPr)", "formula": "NiC₃H₇OCl", "other_starts_relaxed_by_dft_lie_higher_by_eV": [0.6], "bonded_neighbours_Å": {"Ni1": "O3 1.70, Cl2 2.04"}, "bader_charges_e": {"Ni1": 0.98, "Cl2": -0.55, "O3": -1.08}, "moments_muB": {"molecule": 2.0, "Ni1": 1.45, "O3": 0.31, "Cl2": 0.18}, "homo_lumo_gap_eV": {"r²SCAN+rVV10": 2.05, "HSE06-D3(BJ)": 4.11}, "positions_Å": "Ni1 8.62 10.99 7.98; Cl2 8.51 12.80 7.03; O3 8.57 9.42 8.62; C4 7.99 8.15 8.44; C5 6.78 8.25 7.53; C6 9.05 7.20 7.91; H7 7.67 7.81 9.44; H8 6.30 7.28 7.43; H9 7.09 8.59 6.54; H10 6.06 8.96 7.94; H11 9.38 7.53 6.92; H12 8.64 6.19 7.82; H13 9.91 7.17 8.57"}, {"state": "NiCl₂", "formula": "NiCl₂", "bonded_neighbours_Å": {"Ni1": "Cl3 2.04, Cl2 2.04"}, "bader_charges_e": {"Ni1": 0.99, "Cl3": -0.49}, "moments_muB": {"molecule": 2.0, "Ni1": 1.55, "Cl2": 0.22, "Cl3": 0.22}}]}, "run_times": ["r²SCAN+rVV10 relaxation in our DFT code, with the learned potential PET-MAD choosing the steps, 12 runs (69 to 82 atoms): 149 to 752 s each on 16 vCPUs (AMD EPYC, Intel Xeon).", "r²SCAN+rVV10 single point in our DFT code, with a search for lower electronic states, 12 runs (69 to 82 atoms): 85 to 375 s each on 16 vCPUs (AMD EPYC, Intel Xeon).", "search for low forms with the learned potential PET-MAD and D3(BJ), 3 runs (69 to 82 atoms): 418 to 751 s each on 16 vCPUs (AMD EPYC, Intel Xeon).", "search for low forms with the learned potential PET-MAD and D3(BJ), 3 runs (69 to 72 atoms): 618 to 865 s each on 32 vCPUs (AMD EPYC, Intel Xeon).", "rev-vdW-DF2 single point in our DFT code, with a search for lower electronic states, 4 runs (69 to 82 atoms): 80 to 125 s each on 16 vCPUs (AMD EPYC).", "RPBE single point in our DFT code, with a search for lower electronic states, 4 runs (69 to 82 atoms): 42 to 88 s each on 16 vCPUs (AMD EPYC, Intel Xeon).", "HSE06-D3(BJ) single point in our DFT code, with a search for lower electronic states, 3 runs (69 to 72 atoms): 21 to 25 s each on one H200.", "ωB97M-V single point in our DFT code, with a search for lower electronic states, 3 runs (69 to 72 atoms): 49 to 63 s each on one H200.", "anneals by molecular dynamics, and relaxations with a learned potential, and not DFT, 3 runs (69 to 82 atoms): 87 to 121 s each on one shared H100.", "HSE06-D3(BJ) single point in our DFT code, with a search for lower electronic states (82 atoms): 1,249 s on 16 vCPUs (Intel Xeon).", "ωB97M-V single point in our DFT code, with a search for lower electronic states (82 atoms): 2,091 s on 16 vCPUs (Intel Xeon).", "search for a molecule's low forms with the learned potential OrbMol-v2, 4 runs (2 to 13 atoms): 9 to 57 s each on 8 vCPUs (AMD EPYC).", "r²SCAN+rVV10 relaxation of a molecule in our DFT code, with the learned potential OrbMol-v2 choosing the steps, 5 runs (2 to 13 atoms): 13 to 365 s each on 16 vCPUs (AMD EPYC, Intel Xeon).", "r²SCAN+rVV10 single point of a molecule in our DFT code, with a search for lower electronic states, 4 runs (2 to 13 atoms): 37 to 283 s each on 8 vCPUs (AMD EPYC, Intel Xeon).", "rev-vdW-DF2 single point of a molecule in our DFT code, with a search for lower electronic states, 3 runs (2 to 12 atoms): 21 to 54 s each on 8 vCPUs (AMD EPYC).", "RPBE single point of a molecule in our DFT code, with a search for lower electronic states, 3 runs (2 to 12 atoms): 9 to 25 s each on 8 vCPUs (AMD EPYC).", "HSE06-D3(BJ) single point of a molecule in our DFT code, with a search for lower electronic states, 2 runs (2 to 12 atoms): 17 to 32 s each on 8 vCPUs (AMD EPYC).", "a run of our DFT code that needed more memory (12 atoms): 41 s on 8 vCPUs (AMD EPYC).", "ωB97M-V single point of a molecule in our DFT code, with a search for lower electronic states, 2 runs (3 to 12 atoms): 16 to 22 s each on one H200.", "ωB97M-V single point of a molecule in our DFT code, with a search for lower electronic states (2 atoms): 60 s on 8 vCPUs (AMD EPYC).", "r²SCAN+rVV10 single point of a molecule in our DFT code, with a search for lower electronic states (13 atoms): 148 s on 16 vCPUs (AMD EPYC).", "rev-vdW-DF2 single point of a molecule in our DFT code, with a search for lower electronic states (13 atoms): 75 s on 16 vCPUs (Intel Xeon).", "RPBE single point of a molecule in our DFT code, with a search for lower electronic states (13 atoms): 94 s on 16 vCPUs (Intel Xeon).", "HSE06-D3(BJ) single point of a molecule in our DFT code, with a search for lower electronic states (13 atoms): 99 s on 16 vCPUs (AMD EPYC).", "ωB97M-V single point of a molecule in our DFT code, with a search for lower electronic states (13 atoms): 518 s on 16 vCPUs (Intel Xeon).", "HSE06-D3(BJ) single point of a molecule in our DFT code, with a search for lower electronic states (3 atoms): 13 s on one H200.", "r²SCAN+rVV10 single point of the bulk crystal in our DFT code, with a search for lower electronic states (3 atoms): 4 s on 16 vCPUs (AMD EPYC).", "rev-vdW-DF2 single point of the bulk crystal in our DFT code, with a search for lower electronic states (3 atoms): 5 s on 16 vCPUs (AMD EPYC).", "RPBE single point of the bulk crystal in our DFT code, with a search for lower electronic states (3 atoms): 4 s on 16 vCPUs (AMD EPYC).", "HSE06-D3(BJ) single point of the bulk crystal in our DFT code, with a search for lower electronic states (3 atoms): 46 s on 16 vCPUs (AMD EPYC).", "ωB97M-V single point of the bulk crystal in our DFT code, with a search for lower electronic states (3 atoms): 14 s on one H200."]}